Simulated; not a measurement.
{"formula": "NaScPuBr6", "space_group": "P-31c", "property": "effective masses", "method": {"name": "r²SCAN+rVV10 without spin–orbit coupling or phonons, as the bare bands' conductivity masses, averaged over each edge's carriers at 300 K", "program": "The DFT code and BoltzTraP2 26.3.1"}, "notes": ["A carrier's mass is the harmonic mean over directions.", "The distance to the next band is the least at one k-point, among the states within 0.1 eV of the edge.", "The masses are averaged over magnetic domains.", "A density-of-states mass is that of one band with both spins which would hold as many carriers.", "The moments are held in their order, which a real crystal may have lost at 300 K. Another order, even of nearly the same energy, can halve or double a heavy mass.", "Values are capped at 50 mₑ. A heavier mass is only rough, and the interpolation's noise can make it far too light.", "In reality an actinide's 5f bands are much changed by spin–orbit coupling and by correlation, which are left out, so the figures for any edge that is made of them are only a rough guide.", "The remaining notes are on the crystal's structure and ground state.", "A partly filled 5f shell has several states in r²SCAN, and a calculation can end in one that is up to 0.1 eV per atom above the lowest, with another gap and another ranking of the magnetic orders.", "r²SCAN puts the filled 5f levels of plutonium too high and the empty ones too low, so the real gap may be much wider than r²SCAN's, as it was by 1.5 to 2 eV in our tests of three dioxides.", "r²SCAN+rVV10 can choose the wrong magnetic order, or give one to a crystal that really has none."], "caution": "Some of these results are doubtful; see the notes after them.", "values": {"electron_mass_mₑ": 3.9, "electron_masses_by_direction_mₑ": {"in the ab plane": 2.6, "along c": "over 50"}, "electron_density_of_states_mass_mₑ": 6.8, "effective_density_of_conduction_states_at_300_K_per_cm3": 4.4e+20, "conduction_bottom_at": "L", "distance_to_the_next_conduction_band_of_its_spin_eV": 0.0, "distance_to_the_conduction_bottom_of_the_other_spin_eV": 0.35, "hole_mass_mₑ": 15, "hole_masses_by_direction_mₑ": {"in the ab plane": 10, "along c": "over 50"}, "hole_density_of_states_mass_mₑ": 6.7, "effective_density_of_valence_states_at_300_K_per_cm3": 4.3e+20, "valence_top_at": "Γ", "distance_to_the_next_valence_band_of_its_spin_eV": 0.0, "distance_to_the_valence_top_of_the_other_spin_eV": "over 3"}, "structure": {"cell": {"a": 7.127, "c": 12.7}, "sites": [["Na", "2b", 0, 0, 0], ["Sc", "2c", "1/3", "2/3", 0.25], ["Pu", "2d", "2/3", "1/3", 0.25], ["Br", "12i", 0.029, 0.3603, 0.1264]], "relaxed_in": "r²SCAN+rVV10", "starting_structure": "a calculated one from the Alexandria database"}, "ground_state": {"method": "r²SCAN+rVV10", "program": "dft", "energy_above_hull_meV_per_atom": 24, "magnetic_order": "ferromagnetic", "kind_of_order_is_decided_in_this_method": false}, "notes_on_the_results": {"notes": ["Electrons, whose edge lies at L: 2.61 mₑ in the ab plane and 200 along c, with a harmonic mean of 3.88. Their density-of-states mass, that of one band with both spins which would hold as many carriers as all their valleys do, is 6.78 mₑ. At the edge's own wavevector, the next band of its spin lies 0.01 eV higher. Among the states within 0.1 eV of the edge, that vertical distance falls to zero. The other spin's edge lies about 0.35 eV higher.", "Holes, whose edge lies at Γ: 10.1 mₑ in the ab plane and 260 along c, with a harmonic mean of 14.9. Their density-of-states mass, that of one band with both spins which would hold as many carriers as all their valleys do, is 6.69 mₑ. At the edge's own wavevector, the next band of its spin lies 0.01 eV lower. Among the states within 0.1 eV of the edge, that vertical distance falls to zero. The other spin's edge lies about 3.56 eV lower.", "HSE06 puts the conduction bottom at M, so the electrons' masses may differ from these.", "The gap of these bands, 0.19 eV, is well under HSE06's, 0.89, so their edges may be other states than the real ones, or have other shapes.", "The remaining notes are on the crystal's structure and ground state.", "The ground state's moments on plutonium are the spins alone, without the orbital moments that spin–orbit coupling brings. The real moments on plutonium, and their order, may be quite different, or they may vanish.", "The magnetic order is undecided, since the lowest states are too close to rank with confidence.", "A distortion to a lower symmetry strains the crystal by up to 0.7% and shifts atoms by up to 0.05 Å, which is averaged out in the structure that is given."], "on_the_method": {"known_error": "We have no test on magnets or on bands as narrow as its electrons' and holes', whose masses depend strongly on the functional, and whose real carriers often hop as small polarons."}}, "run_times": {"this_property": ["r²SCAN+rVV10 single point with band energies, 6 runs (18 atoms, 75 k-points, spin-polarised): from 2.9 min (bands at 1 k-point) to 7.0 min (bands at 320 k-points) on 16 vCPUs (Intel Xeon), summing to 30 min.", "BoltzTraP2, band interpolation and Boltzmann transport (18 atoms, 17 bands, 460 irreducible k-points): 6 s on 4 vCPUs (Intel Xeon).", "Together these used 7.9 vCPU-hours."]}}